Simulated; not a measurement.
{"formula": "NaLiCd2Cl6", "space_group": "R3", "property": "band gap", "method": {"name": "HSE06, without phonons or spin–orbit coupling, but for the values that name the coupling", "program": "dft"}, "notes": ["Coordinates of k are in the reciprocal axes of the conventional cell."], "structure": {"cell": {"a": 6.655, "c": 18.063}, "sites": [["Na", "3a", 0, 0, 0], ["Li", "3a", 0, 0, 0.494], ["Cd", "3a", 0, 0, 0.2983], ["Cd", "3a", 0, 0, 0.8027], ["Cl", "9b", 0.016, 0.3474, 0.5626], ["Cl", "9b", 0.0162, 0.7078, 0.3997]], "relaxed_in": "r²SCAN", "starting_structure": "a calculated one from the Alexandria database"}, "values": {"band_gap_eV": 4.48, "gap_type": "indirect, but nearly direct", "valence_top_at": "zone-boundary point k = (0, 0.5, 1)", "conduction_bottom_at": "Γ", "least_direct_gap_eV": 4.49, "least_direct_gap_at": "Γ", "band_gap_with_spin_orbit_eV": 4.47}, "ground_state": {"method": "r²SCAN", "program": "dft", "energy_above_hull_meV_per_atom": 22, "band_gap_eV": 3.77, "magnetic_order": "none"}, "notes_on_the_results": {"notes": ["The gap with spin–orbit coupling is HSE06's, less the 0.01 eV that the coupling takes from the gap in r²SCAN on this structure."], "on_the_method": {"known_error": "In our tests on ten ionic halides to which it gave 4 to 6 eV, HSE06 was 1.1 to 2.6 eV narrower than the measured band gap."}}, "run_times": {"this_property": ["HSE06 single point with band energies (10 atoms, 25 k-points, bands at 4 k-points): 44 s on 16 vCPUs (Intel Xeon).", "r²SCAN+SOC single point with band energies (10 atoms, 50 k-points, with a search for the band edges over many further k-points): 31 s on 16 vCPUs (Intel Xeon).", "Together these used 20 vCPU-minutes.", "Of these, the runs added for a study of the band edges with spin–orbit coupling (methods run: r²SCAN+SOC) used 8.3 vCPU-minutes.", "A calculation may also rest on runs that weren't added for it."]}}